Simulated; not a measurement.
{"formula": "NbMoSi", "space_group": "P-62m", "property": "electric field gradients and quadrupole couplings", "method": {"name": "r²SCAN", "program": "dft", "known_error": "In our tests on 74 crystals, 83 quadrupole couplings of various elements lay typically 10% from the measured ones, and within 25% four times in five, though small ones can be far off."}, "notes": ["The gradients are for atoms at rest. Vzz is the tensor's principal value of largest size. A coupling is the size of eQVzz/h, for the isotope's tabulated quadrupole moment Q (Stone, IAEA, INDC(NDS)-0833, 2021). A site's number counts its element's sites in the structure's order."], "caution": "Some of these results are doubtful; see the notes after them.", "structure": {"cell": {"a": 6.918, "c": 3.337}, "sites": [["Nb", "3f", 0.4034, 0, 0], ["Mo", "3g", 0.7414, 0, 0.5], ["Si", "1a", 0, 0, 0], ["Si", "2d", "1/3", "2/3", 0.5]], "relaxed_in": "r²SCAN", "starting_structure": "a calculated one from the Open Quantum Materials Database"}, "values": {"sites": {"Nb": {"Vzz_1e21_V_per_m2": 6.75, "asymmetry": 0.3, "Vzz_axis": "at right angles to c", "isotope": "93Nb", "quadrupole_coupling_size_MHz": 52.2, "highest_NQR_line_MHz": 8.64}, "Mo": {"Vzz_1e21_V_per_m2": 4.31, "asymmetry": 0.98, "isotope": "95Mo", "quadrupole_coupling_size_MHz": 2.29, "highest_NQR_line_MHz": 0.609}, "Si1": {"Vzz_1e21_V_per_m2": -0.58, "asymmetry": 0.0}, "Si2": {"Vzz_1e21_V_per_m2": 2.77, "asymmetry": 0.0}}}, "ground_state": {"method": "r²SCAN", "program": "dft", "energy_above_hull_meV_per_atom": 0, "magnetic_order": "none"}, "notes_on_the_results": {"notes": ["By Löwdin's projections, Nb's d orbitals hold 4.29 electrons, and dxy + dx²−y² − (dxz + dyz)/2 − dz² is +0.03, with z along the axis of Vzz. These counts move charge from anions to cations, so they compare only between sites with like neighbours, and to about 0.03 electron. A positive imbalance makes Vzz more positive, but uneven p orbitals, which aren't counted, often outweigh it.", "At Mo, Si1 and Si2, a coarser mesh of k-points may change the gradient by up to a quarter, or by 0.04 × 10²¹ V/m² where it is small.", "Where the asymmetry is near 1, Vzz's sign and axis say little."]}, "run_times": {"this_property": ["r²SCAN single point with electric field gradients (9 atoms, 3,456 k-points): 15 s on 16 vCPUs (AMD EPYC).", "r²SCAN single point with electric field gradients (9 atoms, 1,539 k-points): 29 s on 4 vCPUs (AMD EPYC).", "r²SCAN single point (9 atoms, 735 k-points): 13 s on 4 vCPUs (AMD EPYC).", "Together these used 6.8 vCPU-minutes."]}}